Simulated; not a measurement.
{"formula": "Cs3CdCl5", "space_group": "I4/mcm", "property": "electric field gradients and quadrupole couplings", "method": {"name": "r²SCAN+rVV10", "program": "dft", "known_error": "In our tests on 74 crystals, 83 quadrupole couplings of various elements lay typically 10% from the measured ones, and within 25% four times in five, though small ones can be far off."}, "notes": ["The gradients are for atoms at rest. Vzz is the tensor's principal value of largest size. A coupling is the size of eQVzz/h, for the isotope's tabulated quadrupole moment Q (Stone, IAEA, INDC(NDS)-0833, 2021). A site's number counts its element's sites in the structure's order.", "The remaining notes are on the crystal's structure and ground state.", "The gap of a halide in r²SCAN+rVV10 is typically 25 to 35% too narrow, by our tests."], "structure": {"cell": {"a": 9.035, "c": 15.183}, "sites": [["Cs", "4a", 0, 0, 0.25], ["Cs", "8h", 0.156, 0.656, 0], ["Cd", "4b", 0, 0.5, 0.25], ["Cl", "4c", 0, 0, 0], ["Cl", "16l", 0.1532, 0.6532, 0.3479]], "relaxed_in": "r²SCAN+rVV10", "starting_structure": "a calculated one from the Materials Cloud three-dimensional crystals database, as copied in the data set Massive Atomic Diversity"}, "values": {"sites": {"Cs1": {"Vzz_1e21_V_per_m2": -2.08, "asymmetry": 0.0, "isotope": "133Cs", "quadrupole_coupling_size_MHz": 0.172, "highest_NQR_line_MHz": 0.037}, "Cs2": {"Vzz_1e21_V_per_m2": -7.71, "asymmetry": 0.2, "isotope": "133Cs", "quadrupole_coupling_size_MHz": 0.639, "highest_NQR_line_MHz": 0.136}, "Cd": {"Vzz_1e21_V_per_m2": -1.91, "asymmetry": 0.0}, "Cl1": {"Vzz_1e21_V_per_m2": 0.79, "asymmetry": 0.0, "Vzz_axis": "along c (towards a neighbouring Cs)", "isotope": "35Cl", "quadrupole_coupling_size_MHz": 1.57, "highest_NQR_line_MHz": 0.785}, "Cl2": {"Vzz_1e21_V_per_m2": 9.8, "asymmetry": 0.02, "Vzz_axis": "towards a neighbouring Cd", "isotope": "35Cl", "quadrupole_coupling_size_MHz": 19.4, "highest_NQR_line_MHz": 9.68}}}, "ground_state": {"method": "r²SCAN+rVV10", "program": "dft", "energy_above_hull_meV_per_atom": 28, "magnetic_order": "none"}, "notes_on_the_results": {"notes": ["By Löwdin's projections, Cl1's p orbital along the axis of Vzz holds 1.85 electrons, and the two across it 1.83 each on average; Cl2's p orbital along the axis of Vzz holds 1.78 electrons, and the two across it 1.88 each on average. These counts move charge from anions to cations, so they compare only between sites with like neighbours, and to about 0.03 electron. In our tests an imbalance of under 0.2 electron followed the gradient poorly."]}, "run_times": {"this_property": ["r²SCAN+rVV10 single point with electric field gradients (18 atoms, 75 k-points): 45 s on 4 vCPUs (AMD EPYC).", "r²SCAN+rVV10 single point (18 atoms, 75 k-points): 63 s on 4 vCPUs (AMD EPYC).", "Together these used 7.2 vCPU-minutes."]}}